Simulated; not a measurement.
{"formula": "KIn(TeO3)2", "space_group": "Pnma", "property": "relaxed structure and ground state", "method": {"name": "PBE", "program": "VASP 6.6.1", "in_general": "The crystal is relaxed with density functional theory in VASP, a plane-wave PAW code, using PBE, a GGA functional, with spin. DFT starts from a learned potential's guess (PET-MAD or PET-OMat) where that lies near the starting structure, and from the starting structure too where the guess goes far. A few collinear magnetic orders are tried wherever a moment survives, and the relaxation keeps the starting symmetry unless such an order lowers it. All this is at 0 K, for perfectly ordered crystals, without zero-point energy, spin–orbit coupling, a Hubbard U or long-range dispersion forces. VASP gives the energies, forces and stresses, and our own optimiser moves the atoms and the cell, with the stress corrected for the finite cutoff."}, "structure": {"cell": {"a": 13.578, "b": 5.905, "c": 8.692}, "sites": [["K", "4c", 0.121, 0.25, -0.005], ["In", "4c", 0.4007, 0.25, 0.7963], ["Te", "4c", 0.1994, 0.25, 0.5127], ["Te", "4c", 0.4292, 0.25, 0.2084], ["O", "4c", 0.3354, 0.25, 0.5651], ["O", "4c", 0.4853, 0.25, 0.0096], ["O", "8d", 0.0007, 0.5076, 0.7979], ["O", "8d", 0.2085, 0.0034, 0.3739]], "relaxed_in": "PBE", "starting_structure": "a measured one from the Crystallography Open Database", "before_relaxation": {"space_group": "Pnma", "cell": {"a": 13.304, "b": 5.834, "c": 8.251}, "sites": [["K", "4c", 0.1306, 0.25, 0.005], ["In", "4c", 0.4074, 0.25, 0.7878], ["Te", "4c", 0.1974, 0.25, 0.5109], ["Te", "4c", 0.4248, 0.25, 0.214], ["O", "4c", 0.3361, 0.25, 0.5518], ["O", "4c", 0.4877, 0.25, 0.0118], ["O", "8d", 0.006, 0.5072, 0.8063], ["O", "8d", 0.2014, 0.0056, 0.3662]]}}, "values": {"volume_Å3_per_atom": 17.42, "density_g_per_cm3": 4.81, "formation_energy_eV_per_atom": -1.334, "band_gap_eV": 2.93, "least_direct_gap_eV": 2.93, "magnetic_order": "none"}, "measured": ["Measured at 298 K: a = 13.304 Å, b = 5.834 Å and c = 8.251 Å (Bae et al., Inorganic Chemistry, 2014; COD 4341255). The relaxed volume is 8.8% larger. In the measured cell, the relaxed fractional coordinates put every atom within 0.16 Å of its measured place."], "notes_on_the_results": {"notes": ["Relaxed KIn(TeO₃)₂: space group Pnma, 40 atoms in the primitive cell, 17.42 Å³ per atom, 4.81 g/cm³", "Neighbours: K has 8 O at 2.81 to 3.07 Å. In has 6 O (1 at 2.18, 3 at 2.20 and 2 at 2.21 Å) [InO₆ octahedron, angles 85 to 95°]. Te1 and Te2 have 3 O at 1.89 to 1.90 Å [TeO₃ trigonal pyramid]. O1 and O3 have 1 Te at 1.89 to 1.90 Å, 1 In at 2.20 Å (Te–O–In 128 to 133°) and 2 K at 2.81 to 3.07 Å. O2 has 1 Te at 1.89 Å and 1 In at 2.18 Å (Te–O–In 124°). O4 has 1 Te at 1.90 Å, 1 In at 2.21 Å (Te–O–In 132°) and 1 K at 2.95 Å. The shortest K–In distance is 3.92 Å.", "Formation energy: −1.334 eV per atom, from bcc K (space group Im-3m), tetragonal In (space group I4/mmm), trigonal Te (space group P3_121) and O₂ molecules.", "Magnetism: no moments survive from a start with parallel spins.", "Band gap (PBE): 2.93 eV, direct, at Γ."]}, "run_times": {"this_calculation": ["The learned potential PET-MAD, first guess at the structure, which DFT may not use (40 atoms): 16 s on 4 vCPUs (AMD EPYC).", "VASP, PBE single point, 2 runs (40 atoms): 4.0 min (36 k-points) and 4.8 min (8 k-points, spin-polarised, light settings) on 32 vCPUs (AMD EPYC).", "The learned potential PET-OMat, finite-difference Hessian to precondition DFT's relaxation (40 atoms): 12 s on 4 vCPUs (AMD EPYC).", "VASP, PBE relaxation (40 atoms, 8 k-points, 6 steps): 11 min on 32 vCPUs (AMD EPYC).", "VASP, PBE single point with band energies (40 atoms, 12 k-points, bands at 87 k-points): 23 min on 32 vCPUs (AMD EPYC).", "Together these used 23 vCPU-hours."]}}